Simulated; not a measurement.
{"formula": "Ca2NbMoO6", "space_group": "C2/m", "property": "lattice thermal conductivity", "of": {"temperature_K": 300}, "method": {"name": "harmonic phonons by finite displacements in r²SCAN+U", "program": "Our DFT code for the forces and phonopy 4.13 for the interpolation, with our own scripts for the force constants and sums", "known_error": "In our tests of r²SCAN, 11 of 136 crystals with a measured structure had an imaginary mode, and in 7 crystals whose lowest mode was at 20i to 73i cm⁻¹, VASP's lay within 9 cm⁻¹ of it."}, "notes": ["Its magnetic state has less symmetry than its space group, as has any distortion that comes with it, which can split modes, and where it makes two kinds of one named point, the softer is listed.", "Wavevectors q are in the reciprocal axes of the conventional cell.", "The remaining notes are on the crystal's structure and ground state.", "A non-collinear magnetic order, of which none was calculated, may be lower.", "The gap in r²SCAN+U may be too narrow, but a U on Mo or W can also open a gap in a crystal that is really a metal.", "r²SCAN+U can choose the wrong magnetic order, or give one to a crystal that really has none."], "caution": "Some of these results are doubtful; see the notes after them.", "structure": {"cell": {"a": 9.619, "b": 5.617, "c": 5.599, "beta": 125.11}, "sites": [["Ca", "4i", 0.2505, 0, 0.772], ["Nb", "2a", 0, 0, 0], ["Mo", "2d", 0, 0.5, 0.5], ["O", "4i", 0.2403, 0, 0.3474], ["O", "8j", 0.0598, 0.2451, 0.8186]], "relaxed_in": "r²SCAN+U (U = 2.7 eV on Mo)", "starting_structure": "a calculated one from the Alexandria database"}, "values": {"conductivity_W_per_m_K": null}, "ground_state": {"method": "r²SCAN+U", "program": "our DFT code", "energy_above_hull_meV_per_atom": 0, "magnetic_order": "antiferromagnetic"}, "notes_on_the_results": {"notes": ["No conductivity was calculated, since the Boltzmann equation needs every phonon to be real.", "There are imaginary modes at 1 of the 8 wavevectors that were calculated. The lowest calculated mode is 121i cm⁻¹ at the zone-boundary point q = (1, 0, 0). It has 61% of its kinetic energy on O and 39% on Ca. O moves furthest. So the crystal would distort at 0 K, unless zero-point motion prevents it. Heat can make such a structure stable, which harmonic phonons can't show."]}, "run_times": {"this_property": ["Our DFT code, r²SCAN+U single point, 151 runs (spin-polarised): from 21 s (20 atoms, 108 k-points) to 1.9 min (40 atoms, 54 k-points) on 16 vCPUs (AMD EPYC), summing to 2.5 h.", "Our DFT code, PBEsol+U single point (20 atoms, 36 k-points, spin-polarised): 21 s on 4 vCPUs (AMD EPYC).", "Our DFT code, PBEsol+U single point (20 atoms, 150 k-points, spin-polarised): 14 s on 16 vCPUs (AMD EPYC).", "Our DFT code, PBEsol+U relaxation (20 atoms, 36 k-points, spin-polarised, 5 steps): 11 s on 16 vCPUs (AMD EPYC).", "Our DFT code, PBEsol+U single point with band energies, 2 runs (20 atoms, 150 k-points, spin-polarised): 26 s (bands at 58 k-points) and 30 s (bands at 147 k-points) on 16 vCPUs (AMD EPYC).", "Our DFT code, PBEsol+U DFPT permittivity and Born charges with their ground state (20 atoms, 64 k-points, further k-points of its own for the field's response, spin-polarised): 55 s on 16 vCPUs (AMD EPYC).", "phonopy, phonon spectrum and thermal properties from given force constants (10 atoms): 6 s on 4 vCPUs (AMD EPYC).", "phonopy, phonon density of states from given force constants (10 atoms): 3 s on 4 vCPUs (AMD EPYC).", "Together these used 41 vCPU-hours."]}}